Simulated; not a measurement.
{"formula": "Cs2Se2Br", "space_group": "C2/m", "property": "relaxed structure and formation energy", "method": {"name": "r²SCAN+rVV10", "program": "dft"}, "notes": ["DFT took every step of the relaxation. No distortion of lower symmetry was looked for, except any that an order of spins or orbitals brings, so the crystal may be unstable against one.", "The hull is built from a list of measured and predicted phases of these elements, in the same method. Most of those were relaxed by a learned potential and then loosely by DFT, which in a few left the potential's cell as it was.", "A label such as Cs1 counts that element's sites, in the structure's order.", "The formation energy is relative to bcc Cs, trigonal Se and solid Br₂.", "Our list of phases has no other structure of this formula, so none was compared."], "caution": "Some of these results are doubtful; see the notes after them.", "values": {"formation_energy_eV_per_atom": -1.229, "energy_above_hull_meV_per_atom": 111, "cohesive_energy_eV_per_atom": 2.92, "band_gap_eV": 0.0, "states_at_fermi_level_per_eV_per_atom": 0.019, "unenhanced_sommerfeld_coefficient_mJ_per_K2_per_mol_of_atoms": 0.05, "density_g_per_cm3": 4.08, "volume_Å3_per_atom": 40.96, "magnetic_order": "none", "dimensions_of_bonding": 3, "is_polar": false, "nearest_neighbours_Å": {"Se–Se": 2.46, "Cs–Br": 3.44}, "neighbours": {"Cs1": "2 Br at 3.44 and 3.45 Å and 5 Se (1 at 3.57, 2 at 3.65 and 2 at 3.71 Å)", "Cs2": "3 Br (2 at 3.55 and 1 at 3.60 Å) and 6 Se (2 at 3.79, 2 at 3.92 and 2 at 4.01 Å) [1 more Se at 4.62 Å]", "Se1": "3 Se (1 at 2.46 and 2 at 2.91 Å) and 5 Cs (1 at 3.57, 2 at 3.71 and 2 at 3.92 Å)", "Se2": "2 Se at 2.46 and 2.59 Å (141° apart) and 6 Cs (2 at 3.65, 2 at 3.79 and 2 at 4.01 Å)", "Br": "5 Cs at 3.44 to 3.60 Å"}, "lowest_mixture_of_other_formulas": [{"formula": "CsBr", "space_group": "Pm-3m", "share_of_atoms": 0.4, "formation_energy_eV_per_atom": -2.06, "structure_is_from": "the Materials Project"}, {"formula": "Cs2Se5", "space_group": "P2_12_12_1", "share_of_atoms": 0.35, "formation_energy_eV_per_atom": -0.75, "structure_is_from": "the Materials Project"}, {"formula": "Cs2Se3", "space_group": "Cmc2_1", "share_of_atoms": 0.25, "formation_energy_eV_per_atom": -1.013, "structure_is_from": "the Materials Project"}], "energy_above_that_mixture_meV_per_atom": 111, "lower_form_from_a_second_start": {"space_group": "C2/m", "cell": {"a": 17.039, "b": 4.916, "c": 10.613, "beta": 111.21}, "sites": [["Cs", "4i", 0.0416, 0, 0.2813], ["Cs", "4i", 0.229, 0, 0.7923], ["Se", "4i", 0.2903, 0, 0.5038], ["Se", "4i", 0.4203, 0, 0.4421], ["Br", "4i", 0.1293, 0, 0.0279]]}}, "structure": {"cell": {"a": 17.753, "b": 4.621, "c": 11.916, "beta": 123.08}, "sites": [["Cs", "4i", 0.0647, 0, 0.2249], ["Cs", "4i", 0.1729, 0, 0.7464], ["Se", "4i", 0.2962, 0, 0.4912], ["Se", "4i", 0.4532, 0, 0.5535], ["Br", "4i", 0.1577, 0, 0.0352]], "relaxed_in": "r²SCAN+rVV10", "before_relaxation": {"source": "a calculated one from the Alexandria database", "space_group": "C2/m", "cell": {"a": 17.693, "b": 4.987, "c": 11.9, "beta": 121.48}, "sites": [["Cs", "4i", 0.0624, 0, 0.2319], ["Cs", "4i", 0.1863, 0, 0.7533], ["Se", "4i", 0.2911, 0, 0.4906], ["Se", "4i", 0.4484, 0, 0.55], ["Br", "4i", 0.1556, 0, 0.0351]]}}, "notes_on_the_results": {"notes": ["The states at the Fermi level are averaged over about 0.1 eV. The mesh of k-points doesn't resolve so few, so they and the Sommerfeld coefficient are only rough.", "Started from a learned potential's guess instead, DFT relaxes the crystal into another form, with space group C2/m and 41.44 Å³ per atom, which is 20 meV per atom lower, and which the energy above the hull doesn't count.", "Neighbours in that form: Cs1 has 2 Br at 3.51 and 3.52 Å and 7 Se at 3.70 to 4.04 Å. Cs2 has 3 Br at 3.49 Å and 5 Se (1 at 3.57, 2 at 3.76 and 2 at 3.91 Å). Se1 has 3 Se (1 at 2.53 and 2 at 2.80 Å) and 6 Cs at 3.57 to 4.04 Å. Se2 has 2 Se at 2.53 and 2.54 Å (139° apart) and 6 Cs (2 at 3.70, 2 at 3.76 and 2 at 3.97 Å). Br has 5 Cs (3 at 3.49, 1 at 3.51 and 1 at 3.52 Å).", "The other values and the later notes are of the crystal, and not of that form.", "No moments survive from a start with parallel spins.", "Any gap is under 0.05 eV, as the valence and conduction bands touch or nearly do. They are at most 0.02 eV apart.", "Its bands, in r²SCAN+rVV10, touch or overlap only slightly, and that functional can close a real gap."], "on_the_method": {"known_error": "On compounds with a large volume per atom in our tests, it missed measured formation enthalpies by 0.06 eV per atom and volumes by 1.7% on average. Its competing phases and elements may have used any of our builds. Put on one zero, their energies agreed within 0.13 meV per atom in nine of ten, but about one magnetic run in fifty ended in another state."}}, "run_times": {"relaxation_and_ground_state": ["The learned potential PET-MAD, first guess at the structure, which DFT may not use (10 atoms): 11 s on 4 vCPUs (AMD EPYC).", "r²SCAN+rVV10 single point, 4 runs (10 atoms): from 9 s (36 k-points, light settings) to 51 s (24 k-points, spin-polarised) on 4 vCPUs (Intel Xeon), summing to 1.9 min.", "r²SCAN+rVV10 relaxation, 7 runs (10 atoms): from 7 s (108 k-points, 3 steps) to 54 s (96 k-points, 16 steps) on 16 vCPUs, summing to 2.4 min.", "r²SCAN+rVV10 single point with band energies, 3 runs (10 atoms, 60 k-points): from 7 s (bands at 18 k-points) to 15 s (bands at 107 k-points) on 16 vCPUs (Intel Xeon), summing to 33 s.", "Together these used 55 vCPU-minutes."]}}